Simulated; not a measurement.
{"formula": "ZrRu6Al5", "space_group": "Immm", "property": "Mössbauer parameters", "of": {"nucleus": "99Ru"}, "method": {"name": "r²SCAN", "program": "dft", "known_error": "In our tests its isomer shifts missed 11 measured ones by 0.06 mm/s on average, of a range of 1.9."}, "notes": ["The parameters are for atoms at rest. Velocities are for the γ ray of 89.4 keV. The coupling is eQVzz, for the excited level's tabulated quadrupole moment Q of +231 mb (Stone, IAEA, INDC(NDS)-0833, 2021). A site's number counts its element's sites in the structure's order.", "The isomer shift is against Ru metal, from the density at the nucleus by a straight line that is fitted to the measured shifts of 11 sites. Four of those are complex ions, which we calculated in salts of our own choice. We haven't compared this nucleus's calculated couplings with measured ones."], "values": {"sites": {"Ru1": {"isomer_shift_mm_per_s": -0.33, "quadrupole_coupling_mm_per_s": 0.1, "Vzz_1e21_V_per_m2": 1.32, "asymmetry": 0.22, "Vzz_axis": "along a"}, "Ru2": {"isomer_shift_mm_per_s": -0.38, "quadrupole_coupling_mm_per_s": 0.07, "Vzz_1e21_V_per_m2": 0.93, "asymmetry": 0.06, "Vzz_axis": "along its bonds to Al and Zr"}}, "mean_isomer_shift_mm_per_s": -0.37}, "structure": {"cell": {"a": 4.296, "b": 6.075, "c": 12.846}, "sites": [["Zr", "2a", 0, 0, 0], ["Ru", "4h", 0, 0.2362, 0.5], ["Ru", "8l", 0, 0.2569, 0.171], ["Al", "2d", 0.5, 0, 0.5], ["Al", "4i", 0, 0, 0.3311], ["Al", "4j", 0.5, 0, 0.165]], "relaxed_in": "r²SCAN", "starting_structure": "a calculated one from the Alexandria database"}, "ground_state": {"method": "r²SCAN", "program": "dft", "energy_above_hull_meV_per_atom": 4, "magnetic_order": "none"}, "notes_on_the_results": {"notes": ["At Ru1, a coarser mesh of k-points changes the quadrupole coupling by 0.02 mm/s.", "At Ru2, a coarser mesh of k-points changes the quadrupole coupling by 0.01 mm/s.", "By Löwdin's projections, Ru1's d orbitals hold 7.57 electrons, and dxy + dx²−y² − (dxz + dyz)/2 − dz² is −0.02, with z along the axis of Vzz; Ru2's d orbitals hold 7.56 electrons, and dxy + dx²−y² − (dxz + dyz)/2 − dz² is −0.04, with z along the axis of Vzz. These counts move charge from anions to cations, so they compare only between sites with like neighbours, and to about 0.03 electron. A positive imbalance makes Vzz more positive, but uneven p orbitals, which aren't counted, often outweigh it."]}, "run_times": {"this_property": ["r²SCAN single point with electric field gradients (12 atoms, 1,125 k-points): 13 s on 16 vCPUs (AMD EPYC).", "r²SCAN single point with electric field gradients (12 atoms, 540 k-points): 22 s on 4 vCPUs (AMD EPYC).", "r²SCAN single point (12 atoms, 540 k-points): 30 s on 4 vCPUs (AMD EPYC).", "Together these used 6.9 vCPU-minutes."]}}